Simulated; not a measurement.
{"formula": "La6Ir2Te3Se", "space_group": "C2/m", "property": "Mössbauer parameters", "of": {"nucleus": "193Ir"}, "method": {"name": "r²SCAN+rVV10", "program": "dft", "known_error": "These runs use's own PAW data, which differ from the ground state's."}, "notes": ["Spin–orbit coupling is left out, which can move the gradients at and beside Ir and Te. In our tests it moved some heavy elements' by next to nothing, and Bi's in Bi₂Se₃ by over half."], "values": {"sites": {"Ir": {"isomer_shift_mm_per_s": 3.72, "quadrupole_splitting_mm_per_s": 2.42, "Vzz_1e21_V_per_m2": 15.0, "asymmetry": 0.51, "Vzz_axis": "towards a neighbouring La"}}}, "structure": {"cell": {"a": 19.5, "b": 4.32, "c": 9.132, "beta": 106.7}, "sites": [["La", "4i", 0.1682, 0, 0.6207], ["La", "4i", 0.1772, 0, 0.065], ["La", "4i", 0.4821, 0, 0.2488], ["Ir", "4i", 0.3328, 0, 0.1653], ["Te", "2a", 0, 0, 0], ["Te", "4i", 0.3411, 0, 0.6601], ["Se", "2c", 0, 0, 0.5]], "relaxed_in": "r²SCAN+rVV10", "starting_structure": "a calculated one from the Alexandria database"}, "ground_state": {"method": "r²SCAN+rVV10", "program": "dft", "energy_above_hull_meV_per_atom": 0, "magnetic_order": "none"}, "notes_on_the_results": {"notes": ["The parameters are for atoms at rest. Velocities are for the γ ray of 73 keV. The splitting has the sign of eQVzz, for the ground level's tabulated quadrupole moment Q of +751 mb (Stone, IAEA, INDC(NDS)-0833, 2021).", "By Löwdin's projections in the DFT code, Ir's d orbitals hold 8.13 electrons, and dxy + dx²−y² − (dxz + dyz)/2 − dz² is +0.07, with z along the axis of Vzz. These counts move charge from anions to cations, so they compare only between sites with like neighbours, and to about 0.03 electron. A positive imbalance makes Vzz more positive, but uneven p orbitals, which aren't counted, often outweigh it.", "The isomer shift is against Ir metal, from the density at the nucleus by a straight line that is fitted to the measured shifts of 7 sites. So few sites make the known error itself unsure, and five of them are complex ions, which we calculated in salts of our own choice."]}, "run_times": {"this_property": ["r²SCAN+rVV10 single point with electric field gradients (12 atoms, 525 k-points): 65 s on 16 vCPUs (Intel Xeon).", "r²SCAN+rVV10 single point with electric field gradients on a coarser k-mesh as a check (12 atoms, 288 k-points): 2.3 min on 4 vCPUs (Intel Xeon).", "r²SCAN+rVV10 single point (12 atoms, 288 k-points): 35 s on 16 vCPUs (AMD EPYC).", "Together these used 36 vCPU-minutes."]}}